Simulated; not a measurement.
{"formula": "La2NiSi2", "space_group": "C2/m", "property": "electric field gradients and quadrupole couplings", "method": {"name": "r²SCAN", "program": "our DFT code", "known_error": "In our tests on 74 crystals, 83 quadrupole couplings of various elements lay typically 10% from the measured ones, and within 25% four times in five, though small ones can be far off."}, "notes": ["The gradients are for atoms at rest. Vzz is the tensor's principal value of largest size. A coupling is the size of eQVzz/h, for the isotope's tabulated quadrupole moment Q (Stone, IAEA, INDC(NDS)-0833, 2021). A site's number counts its element's sites in the structure's order.", "The gradient at Ni is less sure than the known error says. In our repeats of gradients over 0.3 × 10²¹ V/m² that passed our other checks, our DFT code's and VASP's sizes differed by over a quarter at 17 of 48 sites of Ni and 12 of 44 of Ir, against 4% of all others."], "caution": "Some of these results are doubtful; see the notes after them.", "values": {"sites": {"La1": {"Vzz_1e21_V_per_m2": -14.7, "asymmetry": 0.25, "Vzz_axis": "at 66° to its shortest bond (to Ni)", "isotope": "139La", "quadrupole_coupling_size_MHz": 73.4, "highest_NQR_line_MHz": 15.6}, "La2": {"Vzz_1e21_V_per_m2": -6.84, "asymmetry": 0.3, "Vzz_axis": "at 25° to its shortest bond (to Si)", "isotope": "139La", "quadrupole_coupling_size_MHz": 34.1, "highest_NQR_line_MHz": 7.23}, "Ni": {"Vzz_1e21_V_per_m2": 6.36, "asymmetry": 0.21, "isotope": "61Ni", "quadrupole_coupling_size_MHz": 24.9, "highest_NQR_line_MHz": 12.5}, "Si1": {"Vzz_1e21_V_per_m2": 2.06, "asymmetry": 0.22}, "Si2": {"Vzz_1e21_V_per_m2": 2.66, "asymmetry": 0.36}}}, "structure": {"cell": {"a": 11.128, "b": 4.208, "c": 10.84, "beta": 117.8}, "sites": [["La", "4i", 0.1127, 0, 0.4039], ["La", "4i", 0.2881, 0, 0.8577], ["Ni", "4i", 0.4574, 0, 0.1933], ["Si", "4i", 0.0352, 0, 0.9092], ["Si", "4i", 0.4027, 0, 0.3829]], "relaxed_in": "r²SCAN", "starting_structure": "a calculated one from the Alexandria database"}, "ground_state": {"method": "r²SCAN", "program": "our DFT code", "energy_above_hull_meV_per_atom": 25, "magnetic_order": "none"}, "notes_on_the_results": {"notes": ["At Ni, Si1 and Si2, a coarser mesh of k-points may change the gradient by up to a quarter, or by 0.04 × 10²¹ V/m² where it is small."]}, "run_times": {"this_property": ["Our DFT code, r²SCAN single point with electric field gradients, 2 runs (10 atoms): 22 s (960 k-points) and 50 s (1,920 k-points) on 16 vCPUs (AMD EPYC)."]}}